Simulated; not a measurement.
{"formula": "Rb2OsF6", "space_group": "P-3m1", "property": "orbital make-up of the electronic states", "method": {"name": "r²SCAN, with Löwdin's projections of the states", "program": "our DFT code", "known_error": "In our tests on 61 crystals, our DFT code and VASP agreed within 0.05 eV on a centre and 1 point on a share nine times in ten, but another choice of orbitals often changes a share by 10 to 60% of itself, and typically moves a centre by 0.1 eV, or by 0.3 for an early metal's d and 0.7 for a metal's p."}, "notes": ["Our DFT code projects the states on free atoms' orbitals, made orthogonal by Löwdin's method, and our own script averages over energy, so counts and shares are approximate.", "A shell's centre is the mean energy of the middle 80% of its filled states, over all its element's atoms, and its marks are the means around their 10% and 90% points. Its count includes its share of the bonds, so a formally empty shell has one too.", "What a shell has below the lowest energy that is counted, as in the 2s bands of N, O and F, is left out, so its count can be short.", "Energies are from the valence-band top, and states are counted down to −12 eV, or −17 for Rb 4p. A shell may have gaps between its marks, so its centre is a mean and needn't be a level. Weight in a distant band can pull a mark far out, and the centre too.", "The shares of the highest filled and the lowest empty state are means over any states that are degenerate with them. Those within 0.3 eV can differ, since a flatter band nearby can outweigh that state.", "The rest of the states lies in shells that aren't named, such as most elements' outer s, or in no orbital, as between the atoms. Most metals' empty p shells aren't projected on, so their neighbours' counts and shares take in part of that weight.", "These states are calculated without spin–orbit coupling, which would split Os 5d and Rb 4p.", "The remaining notes are on the crystal's structure and ground state.", "The magnetic orders were compared without spin–orbit coupling, which is strong on Os, and can change which is lowest.", "r²SCAN can choose the wrong magnetic order, or give one to a crystal that really has none."], "caution": "The crystal's structure or ground state is in some doubt; see the notes after the results.", "structure": {"cell": {"a": 5.989, "c": 4.738}, "sites": [["Rb", "2d", "1/3", "2/3", 0.2915], ["Os", "1a", 0, 0, 0], ["F", "6i", 0.1582, 0.8418, 0.7767]], "relaxed_in": "r²SCAN", "starting_structure": "a calculated one, made by putting other elements into a structure from the Materials Project or the Crystallography Open Database and relaxing it with the learned potential PET-OMat"}, "values": {"filled_shells": {"Rb 4p": {"electrons_per_atom": 6.0, "centre_eV": -10.49, "lower_mark_eV": -10.7, "upper_mark_eV": -10.0}, "Os 5d": {"electrons_per_atom": 5.4, "centre_eV": -4.02, "lower_mark_eV": -7.8, "upper_mark_eV": -0.2}, "F 2p": {"electrons_per_atom": 5.6, "centre_eV": -5.56, "lower_mark_eV": -7.5, "upper_mark_eV": -4.2}}, "shares_within_0.3_eV_of_the_valence_band_top_percent": {"Os 5d": 74, "F 2p": 25, "the rest": 2}, "shares_within_0.3_eV_of_the_conduction_band_bottom_percent": {"Os 5d": 77, "F 2p": 21, "the rest": 2}, "shares_of_the_highest_filled_state_percent": {"Os 5d": 73, "F 2p": 25, "the rest": 1}, "shares_of_the_lowest_empty_state_percent": {"Os 5d": 77, "F 2p": 21, "the rest": 2}}, "ground_state": {"method": "r²SCAN", "program": "our DFT code", "energy_above_hull_meV_per_atom": 0, "magnetic_order": "antiferromagnetic"}, "notes_on_the_results": {"notes": ["The highest energy at which Rb 4p holds most of the states is −10.25 eV, and the next band begins 1.85 eV above that.", "The remaining notes are on the crystal's structure and ground state.", "In its magnetic order, a distortion strains the crystal by up to 2.1% and shifts atoms by up to 0.09 Å, which is averaged out in the structure that is given.", "Without a U, the gap in r²SCAN of a compound with moments on an open d shell can be several times too narrow.", "By the formula's charges, its Os has four 5d electrons, and in an octahedron spin–orbit coupling usually leaves such an ion with no moment (J = 0). So the real crystal may well have no moments on Os, and no order of them. In our tests K₂OsBr₆ and Ba₂YIrO₆ kept their moments even with the coupling, though both are really non-magnetic (Warzanowski et al., doi:10.1103/PhysRevB.108.125120, 2023; and Hammerath et al., arXiv:1707.06027, 2017)."]}, "run_times": {"this_property": ["Our DFT code, r²SCAN single point with density of states (18 atoms, 6×6×6 k-mesh, 11×11×11 k-mesh for the density of states, spin-polarised): 2.5 min on 16 vCPUs (AMD EPYC)."]}}